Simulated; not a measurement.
{"formula": "TaSiAs", "space_group": "P4/nmm", "property": "Bader charges", "method": {"name": "r²SCAN, with Bader's analysis of the density", "program": "our DFT code", "known_error": "In our tests on over 100 crystals, our DFT code's and VASP's mean charges of an element differed by 0.01 e in the median, and by about 0.3 e at most, in perchlorates, where our DFT code's match a calculation with all the electrons."}, "notes": ["A Bader charge is not an oxidation state: in a salt it's usually smaller, and in an alloy it also counts how the atoms share the space.", "Our own script averages the atoms' charges, and gives any maximum of the density on a bond between two like atoms of a non-metal or metalloid to those atoms.", "Electrons between the atoms, as in an electride, count as an atom's unless the density has a maximum there.", "The values leave out spin–orbit coupling."], "values": {"mean_charges_e": {"Ta": 1.27, "Si": -0.43, "As": -0.84}, "mean_basin_volumes_Å3": {"Ta": 13.7, "Si": 15.1, "As": 19.4}}, "structure": {"origin_choice": 2, "cell": {"a": 3.502, "c": 7.869}, "sites": [["Ta", "2c", 0.25, 0.25, 0.2545], ["Si", "2a", 0.75, 0.25, 0], ["As", "2c", 0.25, 0.25, 0.6127]], "relaxed_in": "r²SCAN", "starting_structure": "a measured one from the Crystallography Open Database"}, "ground_state": {"method": "r²SCAN", "program": "our DFT code", "energy_above_hull_meV_per_atom": 0, "magnetic_order": "none"}, "run_times": {"this_property": ["Our DFT code, r²SCAN single point with Bader charges (6 atoms, 968 k-points): 20 s on 4 vCPUs (Intel Xeon)."]}}